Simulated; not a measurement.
{"formula": "AgGaSe2", "space_group": "I-42d", "property": "point defect", "of": {"defect": "Ga vacancy"}, "method": {"name": "r²SCAN+rVV10 supercell at one k-point, searched from several starting structures in PBEsol, corrected for its size, and set against HSE06's band edges", "program": "VASP 6.6.1, with our DFT code for the band edges and the permittivity, our DFT code for the search for higher spins, and pydefect 0.10.1 for the correction"}, "notes": ["Charges from +3 to −3 were calculated, in a supercell of 48 atoms whose images lie 10.9 Å apart. There, at one mean-value k-point, away from Γ, VASP relaxed 48 defect structures with PBEsol, and then, with r²SCAN+rVV10, the best at each charge that the defect held. A relaxation stops, often at its first step in the second functional, once it is predicted to gain under 4 meV more in the first or 8 meV in the second, and that gain is counted. One that runs out of steps may have up to 50 meV left. The size correction (after Kumagai and Oba) uses a static permittivity of 10.4.", "The remaining notes are on the crystal's structure and ground state.", "r²SCAN+rVV10 puts Cu's and Ag's filled d levels too high, so such a compound's gap is typically 0.6 to 1.1 eV too narrow, and can close."], "caution": "Some of these results are doubtful; see the notes after them.", "values": {"host_band_gap_eV": 1.44, "stable_charges": null, "transition_levels": [{"charges": "0/-1", "above_valence_band_eV": null, "below_conduction_band_eV": null}, {"charges": "-1/-2", "above_valence_band_eV": null, "below_conduction_band_eV": null}, {"charges": "-2/-3", "above_valence_band_eV": null, "below_conduction_band_eV": null}], "formation_energy_with_fermi_level_at_valence_band_top_eV": {"+2": 2.16, "0": null, "-1": null, "-2": 3.12, "-3": 4.31}, "formation_energy_with_fermi_level_in_mid_gap_eV": null, "growth_for_these_energies": {"favours_the_defect": "most", "chemical_potentials_from_elements_at_0_K_eV": {"Ga": -1.8}, "in_equilibrium_with": ["solid AgSe₂ (structure by analogy)"]}, "opposite_growth": {"chemical_potentials_from_elements_at_0_K_eV": {"Ga": -0.77}, "in_equilibrium_with": ["elemental Ag", "solid Ga₂Se₃ from the Materials Project"], "adds_to_formation_energy_eV": 1.03}, "unpaired_electrons": {"-1": null, "-2": 1, "-3": 0}}, "structure": {"cell": {"a": 5.989, "c": 10.916}, "sites": [["Ag", "4a", 0, 0, 0], ["Ga", "4b", 0, 0, 0.5], ["Se", "8d", 0.2813, 0.25, 0.125]], "relaxed_in": "r²SCAN+rVV10", "starting_structure": "a calculated one from the Open Quantum Materials Database"}, "ground_state": {"method": "r²SCAN+rVV10", "program": "our DFT code", "energy_above_hull_meV_per_atom": 0, "magnetic_order": "none"}, "notes_on_the_results": {"notes": ["Aligned by the mean electrostatic potential, HSE06's valence-band top lies 0.35 eV below r²SCAN+rVV10's, and its conduction-band bottom 0.27 eV above r²SCAN+rVV10's, whose gap is 0.82 eV with the supercell's settings. Unless it is said below, a deep level stays put while those edges move, so its depth changes by that edge's shift.", "The level (0/−1) isn't given: a further hole may well be held like the one before it, but this method can't show how deeply. It isn't clear whether one of its orbitals shifts with a band edge from r²SCAN to HSE06, which leaves its level (−1/−2) unsettled.", "At a charge of −3, its 4 nearest Se (at first 2.41 Å away) move about 0.25 Å inwards. At a charge of −2, with one unpaired electron and 35% of the atoms' spin on two Se, its 4 nearest Se (at first 2.41 Å away) move about 0.2 Å inwards. At a charge of −1, with two unpaired electrons and 40% of the atoms' spin on four Se, its 4 nearest Se (at first 2.41 Å away) move about 0.2 Å inwards. At a charge of +2, with one unpaired electron and 74% of the atoms' spin on four Se, one Se atom nearby moves 2.6 Å, into the empty site, and then has 3 Se at 2.48 to 2.60 Å.", "Where a closed shell's last filled and first empty orbitals lay close in energy and were at least partly localised, our DFT code relaxed it in r²SCAN+rVV10 both without spin and as a triplet. For the charge of −1, where they lay 0.02 eV apart, the triplet was then relaxed in VASP too, and there it lies 0.09 eV lower than the closed shell, and so takes its place. So the spin at −1 is unsure in r²SCAN+rVV10. No state with opposed spins and no net moment was sought.", "At a charge of +1, 0 and −1 at least one starting structure didn't settle, or rearranged the whole cell, and is left out. At a charge of −1 or above, the vacancy's holes can bond the anions around it in many ways. So further starting structures brought those anions together, or moved one towards the empty site. The most promising new structures, if any, were also relaxed in r²SCAN+rVV10, and count where it finds them clearly lower. A still lower one isn't ruled out.", "This method gives each carrier all of its band edge's move from r²SCAN to HSE06, or none of it, though a carrier may really take a part. Carriers that several atoms near the defect share are given none, which may leave the calculated state too low at a charge of +3, +2, 0, −1 and −2. Carriers in a wide orbital are given all of it, which raises the calculated state by 0.7 eV at a charge of 0, and may be too much. So the energy at a charge of +3, 0 or −1 turns on that, and isn't settled. That leaves the list of stable charges, the formation energy in mid-gap and the levels (+2/−1) and (−1/−2) unsettled.", "At a charge of −2 the search for a trapped hole found one that is bound, but only 20% of it lies on its leading atom.", "With the Fermi level at the conduction-band bottom, Ag on Ga's site and a distant vacancy of Ag together seem to cost less, so there this vacancy may turn into such a pair. Whether a charge more positive than 0 is stable isn't known, since that turns on an energy that this method can't give.", "The size correction reaches 2.0 eV, so the energy at a charge of −3 is less sure. Each charge's spin was chosen at a k-point that splits degenerate levels, and in PBEsol unless another came close there or a triplet was run as above, so a higher one may be the true one. At a charge of +2 it has in effect become Se on Ga's site beside a vacancy of Se. No barrier to that change was calculated, so a plain vacancy may persist, with other levels. Only the nearest neighbours are listed, so longer bonds may be left out.", "Separate calculations, on this crystal or similar ones, suggest that, at a charge of −1, the vacancy may have a lower structure than this search found, in which an atom of another element has left its own site for the empty one. So the values that this is estimated to change most aren't given, and others may be off by some tenths of an eV. The other values and notes are for the structures that were found, which may persist behind a barrier that wasn't calculated.", "The remaining notes are on the crystal's structure and ground state.", "The crystal's relaxation began in space group Cc with 8 atoms in the primitive cell, and ended within 0.03 Å of the higher symmetry of space group I-42d.", "An estimate puts this formula's other structure higher. It rests on a stored DFT result in our DFT code's r²SCAN+rVV10."], "on_the_method": {"known_error": "This sort of defect wasn't checked systematically, but donors' levels deeper than 0.1 eV were 0.4 eV from measured ones on average, and anion vacancies' 0.6 eV; formation energies were 0.5 eV off for Schottky and Frenkel pairs, nearly all in halides, and a like calculation of neutral oxygen vacancies was 0.8 eV off."}}, "run_times": {"this_property": ["Our DFT code, r²SCAN single point, 2 runs (8 atoms): 10 s (60 k-points) and 26 s (200 k-points) on 4 vCPUs (AMD EPYC).", "Our DFT code, r²SCAN single point with band energies (8 atoms, 120 k-points, bands at 172 k-points): 15 s on 16 vCPUs (AMD EPYC).", "Our DFT code, r²SCAN single point with band energies, 2 runs (8 atoms): 17 s (5×5×5 k-mesh, bands at 4 k-points) and 19 s (120 k-points, bands at 5 k-points) on 4 vCPUs (AMD EPYC).", "Our DFT code, HSE06 single point with band energies (8 atoms, 75 k-points, bands at 3 k-points): 1.8 min on 16 vCPUs (AMD EPYC).", "Our DFT code, r²SCAN DFPT Γ-point phonons, permittivity and Born charges with their ground state (8 atoms, 120 k-points, further k-points of its own for the field's response): 1.8 min on 16 vCPUs (AMD EPYC).", "pydefect, finite-size charge corrections, 63 runs: 2 to 3 s each on 4 vCPUs, summing to 2.3 min.", "Our DFT code, r²SCAN+rVV10 relaxation of a supercell's atoms, to compare its spins, 2 runs (47 atoms, 1 k-point): 33 s (1 step) and 4.2 min (spin-polarised, 3 steps) on 4 vCPUs (Intel Xeon).", "Its runs, timed or not, include those on the perfect crystal, and any on an element, but not those behind its hull of competing phases."]}}